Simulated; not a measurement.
{"formula": "MgAl6O10", "space_group": "Cm", "property": "second-order optical susceptibility", "method": {"name": "r²SCAN perturbation theory to third order, for the electrons at low frequency with the ions held", "program": "The DFT code, with our own scripts for the figures over directions", "known_error": "In our tests on 17 crystals with gaps over 1.5 eV in r²SCAN, a main entry was typically 15% from the one measured with infrared light and at worst 3 times it, in NaNO₂, and small entries were far rougher."}, "notes": ["The response has local fields but no excitons, and keeps r²SCAN's own gap, which is about 4.5 eV on its k-mesh, though a mesh can miss the band edges.", "d is half of χ⁽²⁾, in Voigt's notation with x along a, y along b and z normal to both. Symmetry, and Kleinman's at low frequency, gives the entries that aren't listed, and all change sign in the inverted crystal.", "A powder's d is Kurtz and Perry's root mean square over orientations, which ignores phase matching. The largest d is a size, without its sign.", "Miller's ratio is the powder's d over the cube of the mean linear susceptibility.", "The remaining notes are on the crystal's structure and ground state.", "The gap in r²SCAN is typically 20 to 30% too narrow, by our tests."], "caution": "The crystal's structure or ground state is in some doubt; see the notes after the results.", "structure": {"cell": {"a": 9.772, "b": 5.668, "c": 23.122, "beta": 98.43}, "sites": [["Mg", "2a", 0.0014, 0, 0], ["Mg", "2a", 0.0565, 0, 0.1552], ["Mg", "2a", 0.4064, 0, 0.2056], ["Mg", "2a", 0.6505, 0, 0.9487], ["Al", "2a", 0.1205, 0, 0.8731], ["Al", "2a", 0.1471, 0, 0.3892], ["Al", "2a", 0.1929, 0, 0.6063], ["Al", "2a", 0.2476, 0, 0.7504], ["Al", "2a", 0.3262, 0, 0.9753], ["Al", "2a", 0.4649, 0, 0.3614], ["Al", "2a", 0.5103, 0, 0.578], ["Al", "2a", 0.5286, 0, 0.0781], ["Al", "2a", 0.6003, 0, 0.8072], ["Al", "2a", 0.7314, 0, 0.1799], ["Al", "2a", 0.7262, 0, 0.6832], ["Al", "2a", 0.8044, 0, 0.4115], ["Al", "2a", 0.8566, 0, 0.5557], ["Al", "2a", 0.9334, 0, 0.2834], ["Al", "4b", 0.0799, 0.2503, 0.484], ["Al", "4b", 0.1841, 0.2521, 0.283], ["Al", "4b", 0.2792, 0.2495, 0.0781], ["Al", "4b", 0.3751, 0.2547, 0.8732], ["Al", "4b", 0.4724, 0.2554, 0.6842], ["O", "2a", 0.0705, 0, 0.7211], ["O", "2a", 0.088, 0, 0.2428], ["O", "2a", 0.1643, 0, 0.5293], ["O", "2a", 0.196, 0, 0.0321], ["O", "2a", 0.2768, 0, 0.3326], ["O", "2a", 0.2748, 0, 0.8282], ["O", "2a", 0.3776, 0, 0.1225], ["O", "2a", 0.3814, 0, 0.6306], ["O", "2a", 0.4546, 0, 0.924], ["O", "2a", 0.494, 0, 0.4364], ["O", "2a", 0.5704, 0, 0.7256], ["O", "2a", 0.6024, 0, 0.2367], ["O", "2a", 0.6694, 0, 0.5311], ["O", "2a", 0.6815, 0, 0.0366], ["O", "2a", 0.7765, 0, 0.8329], ["O", "2a", 0.7836, 0, 0.3305], ["O", "2a", 0.8623, 0, 0.1289], ["O", "2a", 0.8739, 0, 0.6348], ["O", "2a", 0.972, 0, 0.9168], ["O", "2a", 0.9913, 0, 0.4322], ["O", "4b", 0.026, 0.2492, 0.8327], ["O", "4b", 0.0377, 0.2356, 0.3307], ["O", "4b", 0.1152, 0.2722, 0.6317], ["O", "4b", 0.1391, 0.2776, 0.1289], ["O", "4b", 0.2163, 0.2502, 0.4307], ["O", "4b", 0.2349, 0.219, 0.9241], ["O", "4b", 0.3254, 0.2776, 0.2368], ["O", "4b", 0.3197, 0.2502, 0.7209], ["O", "4b", 0.4214, 0.2247, 0.032], ["O", "4b", 0.4408, 0.2498, 0.5326]], "relaxed_in": "r²SCAN", "starting_structure": "a calculated one from the Materials Project"}, "values": {"powder_d_pm_per_V": 0.04, "largest_d_with_pump_and_harmonic_polarised_alike_pm_per_V": 0.08, "light_polarised_for_that_d": "at θ = 26° from z and φ = 0° from x", "d_pm_per_V": {"d33": 0.06, "d31": 0.02, "d13": 0.02, "d32": 0.01, "d12": -0.01, "d11": 0.0}, "refractive_indices_for_light_polarised": {"at θ = 34° from z and φ = 0° from x": 1.717, "at θ = 56° from z and φ = 180° from x": 1.719, "along b": 1.72}, "miller_ratio_pm_per_V": 0.005}, "measured": ["Measured on MgAl6O10 (spinel, Fd-3m): refractive index 1.7266 (at 589 nm, synthetic, MgO.3Al2O3).", "Measured on MgAl6O10 (spinel, Fd-3m): refractive index 1.7266 (at 589 nm, synthetic)."], "ground_state": {"method": "r²SCAN", "program": "dft", "energy_above_hull_meV_per_atom": 38, "magnetic_order": "none"}, "notes_on_the_results": {"notes": ["The remaining notes are on the crystal's structure and ground state.", "Learned potentials relaxed some other structures of this formula and put them higher, and DFT didn't calculate them, so one may still be lower."]}, "run_times": {"this_property": ["r²SCAN DFPT Raman tensors and χ⁽²⁾ with their ground state (68 atoms, 9 k-points, 16-point k-mesh for the density and further k-points of its own for the field's response): 3.0 min on 16 vCPUs (AMD EPYC)."]}}